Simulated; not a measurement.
{"formula": "CuPd2O5", "space_group": "C2/c", "property": "relaxed structure and formation energy", "method": {"name": "r²SCAN+U (U = 3 eV on Cu)", "program": "dft", "known_error": "On oxides, oxysalts and halides of mono- and divalent Cu in our tests, each left out of the fit of its elements' energies, it missed measured formation enthalpies by 0.02 eV per atom on average. Its competing phases and elements may have used any of our builds. Put on one zero, their energies agreed within 0.13 meV per atom in nine of ten, but about one magnetic run in fifty ended in another state."}, "notes": ["A learned potential took the relaxation's first steps, and DFT finished it. No distortion of lower symmetry was looked for, except any that an order of spins or orbitals brings, so the crystal may be unstable against one.", "The hull is built from a list of measured and predicted phases of these elements, in the same method. Most of those were relaxed by a learned potential and then loosely by DFT, which in a few left the potential's cell as it was.", "The energies of the metals with a U, and of O₂, F₂ and Cl₂, each have a shift that is fitted to measured formation enthalpies.", "A label such as O1 counts that element's sites, in the structure's order.", "The formation energy is relative to Cu's fitted energy, fcc Pd (ferromagnetic in r²SCAN, unlike the real metal; the moments lower that metal by about 10 meV per Pd atom) and O₂'s fitted energy.", "Our list of phases has no other structure of this formula, so none was compared.", "In our tests on ten oxides and oxychlorides of divalent Cu, the gap in r²SCAN with a U missed measured ones by 0.4 eV on average, and was from 1.0 too narrow to 0.4 too wide.", "r²SCAN+U can choose the wrong magnetic order, or give one to a crystal that really has none.", "Where Cu is beyond divalent, the gap and the moments can be false: r²SCAN with a U gave both to LaCuO₃, whose films are paramagnetic metals (Wang et al., arXiv:2504.07369, 2025)."], "caution": "Some of these results are doubtful; see the notes after them.", "values": {"formation_energy_eV_per_atom": -0.542, "energy_above_hull_meV_per_atom": 76, "band_gap_eV": 0.55, "gap_is_direct": false, "least_direct_gap_eV": 0.6, "density_g_per_cm3": 6.92, "volume_Å3_per_atom": 10.68, "magnetic_order": "ferromagnetic", "kind_of_order_is_decided_in_this_method": false, "net_moment_μB_per_formula_unit": 1.0, "dimensions_of_bonding": 3, "is_polar": false, "nearest_neighbours_Å": {"Cu–O": 1.8, "Pd–O": 1.94}, "neighbours": {"Cu": "6 O (2 at 1.80, 2 at 2.35 and 2 at 2.40 Å, the nearest two 180° apart)", "Pd": "6 O at 1.94 to 2.06 Å [PdO₆ octahedron, angles 79 to 101°]", "O1": "2 Pd at 2.04 Å (125° apart) and 2 Cu at 2.35 Å", "O2": "1 Cu at 1.80 Å and 2 Pd at 1.94 and 2.01 Å", "O3": "3 Pd (1 at 1.98, 1 at 2.01 and 1 at 2.06 Å) and 1 Cu at 2.40 Å"}, "shortest_distances_of_other_pairs_Å": {"Pd–Pd": 3.0, "Cu–Pd": 3.07, "Cu–Cu": 3.49}, "lowest_mixture_of_other_formulas": [{"formula": "CuPd3O6", "space_group": "Cmmm", "share_of_atoms": 0.833, "formation_energy_eV_per_atom": -0.661, "structure_is_from": "OQMD"}, {"formula": "CuO", "space_group": "C2/c", "share_of_atoms": 0.083, "formation_energy_eV_per_atom": -0.813, "structure_is_from": "the Materials Project"}, {"formula": "O2", "share_of_atoms": 0.083}], "energy_above_that_mixture_meV_per_atom": 76}, "structure": {"cell": {"a": 10.577, "b": 5.058, "c": 6.989, "beta": 113.88}, "sites": [["Cu", "4a", 0, 0, 0], ["Pd", "8f", 0.1865, 0.4967, 0.3806], ["O", "4e", 0, 0.3097, 0.25], ["O", "8f", 0.1303, 0.1556, 0.9354], ["O", "8f", 0.1884, 0.3097, 0.63]], "relaxed_in": "r²SCAN+U (U = 3 eV on Cu)", "before_relaxation": {"source": "a calculated one from the Open Quantum Materials Database", "space_group": "C2/c", "cell": {"a": 10.574, "b": 5.067, "c": 7.025, "beta": 112.85}, "sites": [["Cu", "4a", 0, 0, 0], ["Pd", "8f", 0.1838, 0.4936, 0.3777], ["O", "4e", 0, 0.2994, 0.25], ["O", "8f", 0.1316, 0.1535, 0.9428], ["O", "8f", 0.1828, 0.3063, 0.6288]]}}, "notes_on_the_results": {"notes": ["Through its 6 O, Cu shares edges with 4 Pd, and corners with 2 Cu (Cu–O–Cu 96°) and 6 Pd. Through its 6 O, Pd shares edges with 2 Cu and 2 Pd, and corners with 3 Cu and 5 Pd (Pd–O–Pd 122 to 129°).", "The magnetic order is undecided, since the lowest states are too close to rank with confidence.", "Occupations of the d shells' natural orbitals, out of 1 for each spin, with U = 3 eV on Cu: Cu, majority 1.00, 0.99 × 3, 0.96 and minority 1.00, 0.99 × 2, 0.98, 0.38.", "The electrons with a U may settle in several states, and this is the lowest that a search found in this cell.", "The band gap runs from the top of the valence bands at a point near k = (1, 0.33, 0) in the majority spin to the bottom of the conduction bands at the zone-boundary point k = (1, 0, 0) in the other. The least direct gap within one spin lies at a point near k = (0, 0.59, 0). Here k is in the reciprocal axes of the conventional cell."]}, "run_times": {"relaxation_and_ground_state": ["The learned potential PET-MAD, first guess at the structure, which DFT may not use (16 atoms): 14 s on 4 vCPUs (AMD EPYC).", "r²SCAN+U single point, 5 runs (16 atoms): from 11 s (36 k-points, spin-polarised, light settings) to 24 s (60 k-points, spin-polarised) on 4 vCPUs (AMD EPYC), summing to 83 s.", "r²SCAN+U single point, 15 runs (spin-polarised): from 10 s (16 atoms, 120 k-points, light settings) to 49 s (64 atoms, 30 k-points, light settings) on 16 vCPUs (AMD EPYC), summing to 6.5 min.", "r²SCAN+U search for the lowest filling of the orbitals, 2 runs (16 atoms, 16 k-points, spin-polarised, light settings): 13 to 46 s each on 4 vCPUs (AMD EPYC).", "r²SCAN+U relaxation (16 atoms, 120 k-points, spin-polarised, 6 steps): 22 s on 16 vCPUs (AMD EPYC).", "r²SCAN+U single point with band energies, 3 runs (16 atoms, 288 k-points, spin-polarised): from 19 s (bands at 15 k-points) to 46 s (bands at 218 k-points) on 16 vCPUs (AMD EPYC), summing to 87 s.", "Together these used 2.4 vCPU-hours."]}}